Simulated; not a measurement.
{"material": "amorphous As₃₈Ge₃₁Se₃₁", "family": "infrared chalcogenide glasses", "design": {"base": "Se", "second": "As", "second_percent": 38, "third": "Ge", "third_percent": 31, "fourth": null, "fourth_percent": 0}, "nominal_atomic_percent": {"As": 38.0, "Ge": 31.0, "Se": 31.0}, "method": "One cell of this glass, which learned potentials quenched from the melt and DFT then relaxed. One cell's values scatter about the glass's. The melts were cooled under a load, which was chosen to bring six trial glasses near their measured densities. So fast a quench leaves more disorder than a real glass has, and the composition may really crystallise or unmix. VASP then calculated the cells in r²SCAN+rVV10 at one k-point, without spin. A cell counts as relaxed if no force is over 0.15 eV/Å. A learned potential proposes how the ions follow a strain or a field, and directions in which it slides are pinned. That can leave one cell's modulus a fifth too high. The moduli are Voigt's averages, an upper bound. Neighbours are counted within 0.4 Å of the sum of their covalent radii but not across four-membered rings, and their means are over the atoms. The mean bond length averages each kind of bond's median. The formation energy is from the elements' crystals and molecules, whose runs had their own cutoff and k-meshes, with no correction. The electrons' responses are plain r²SCAN's. The spectrum is of independent electrons on a finer mesh, with the empty bands raised by HSE06's shift. Tauc's line is fitted where α is 100,000 to 400,000 per cm. The index is at 1550 nm, from that spectrum alone. The index leaves out the defects' absorption, below the Tauc gap or under 0.25 eV in r²SCAN. A nearly gapless cell's index can be a fifth from the others'.", "check_against_measurements": {"summary": "Against measurements on chalcogenide films and glasses, this method's mean error, and its root-mean-square error in a change, were: density 3% low and 4% (32 cases, and 1 with no value); Young's modulus 14% low and 20% (32 cases); index 7% high and 11% (18 cases); dielectric constant κ 4% high and 24% (8 cases, and 2 with no value); Tauc gap 22% low and 29% (27 cases). Over amorphous materials of all sorts, they were 1% high and 2% for 50 bond lengths, and 1% high and 13% for 53 coordination numbers. Between like materials the Tauc gap did no better than predicting no change. There were too few cases to judge dielectric constant κ. No formation energy or thermal conductivity was compared.", "properties": {"density": {"bar": "met", "least_change_taken_as_resolved": "10%"}, "Young's modulus": {"bar": "missed, with an error in a change of 20%, against a bar of 13% and 44% for predicting no change", "least_change_taken_as_resolved": "22%"}, "refractive index": {"bar": "missed, with an error in a change of 11%, against a bar of 3.5% and 22% for predicting no change", "least_change_taken_as_resolved": "13%"}, "mean bond length": {"bar": "missed, with an error in a change of 2.7% among films, against a bar of 2% and 22% for predicting no change", "least_change_taken_as_resolved": "4%"}, "mean coordination number": {"bar": "missed, with an error in a change of 13% (15% among films), against a bar of 10% and 69% for predicting no change", "least_change_taken_as_resolved": "17%"}}, "failed": {"Tauc gap, between like materials": "an error in a change of 29%, against a bar of 9% and 24% for predicting no change"}}, "atoms_in_the_cell": {"As": 38, "Ge": 31, "Se": 31}, "density_g_per_cm3": 4.76, "youngs_modulus_gpa": 31.634, "mean_coordination": 3.02, "mean_bond_length_angstrom": 2.452, "formation_energy_ev_per_atom": -0.027, "static_dielectric_constant": 16.162, "refractive_index": 3.872, "tauc_gap_ev": 0.818, "bulk_modulus_gpa": 24.673, "shear_modulus_gpa": 12.296, "electronic_dielectric_constant": 12.075, "hse06_gap_between_levels_at_gamma_ev": 0.789, "failures": [], "structure_from_the_learned_potential": {"cubic_cell_side_angstrom": 13.813, "positions_angstrom": {"As": [[2.147, 8.807, 2.663], [7.051, 3.736, 13.279], [13.742, 8.178, 13.154], [11.845, 2.502, 9.88], [13.389, 10.386, 12.062], [9.967, 12.104, 12.208], [9.606, 7.343, 4.47], [8.093, 3.749, 5.788], [2.54, 10.234, 13.664], [1.585, 3.528, 11.34], [7.328, 3.073, 3.47], [8.288, 2.548, 9.645], [6.187, 5.231, 2.863], [10.988, 11.552, 8.597], [1.953, 10.285, 11.248], [13.354, 4.44, 10.355], [5.763, 10.857, 1.803], [2.35, 7.804, 10.991], [4.917, 8.348, 4.329], [6.502, 9.575, 5.887], [12.526, 0.586, 11.287], [4.239, 5.213, 11.763], [0.982, 2.024, 1.101], [10.66, 8.806, 6.209], [12.762, 1.97, 7.607], [10.297, 13.326, 10.101], [0.073, 9.475, 1.507], [5.502, 6.062, 5.083], [6.221, 3.821, 9.353], [6.344, 8.529, 2.268], [3.837, 7.356, 12.947], [10.37, 5.564, 8.723], [8.631, 10.739, 7.961], [7.866, 6.213, 5.871], [4.597, 3.383, 13.44], [13.325, 5.744, 6.287], [8.037, 8.685, 9.216], [6.662, 5.253, 11.321]], "Ge": [[9.735, 8.716, 11.045], [12.607, 1.028, 1.357], [7.538, 1.758, 11.866], [7.916, 6.25, 8.439], [3.673, 10.871, 3.45], [4.93, 11.094, 13.234], [0.834, 12.061, 6.333], [5.691, 9.126, 10.004], [9.088, 0.367, 13.146], [11.52, 7.191, 13.243], [8.033, 9.177, 3.968], [7.696, 13.229, 4.585], [11.218, 1.46, 13.201], [4.553, 1.152, 2.227], [11.42, 3.46, 3.689], [2.457, 2.247, 9.484], [0.156, 4.267, 1.336], [12.657, 9.344, 4.856], [7.517, 0.517, 8.466], [4.817, 1.849, 9.817], [11.67, 4.969, 0.503], [0.16, 4.098, 7.984], [8.197, 11.445, 1.231], [4.002, 4.461, 1.771], [1.663, 12.45, 0.498], [11.837, 9.861, 10.205], [0.708, 1.613, 12.516], [11.827, 7.173, 7.6], [7.333, 12.096, 9.525], [0.952, 0.744, 8.192], [1.24, 8.694, 4.945]], "Se": [[11.494, 1.108, 3.453], [1.86, 0.351, 5.991], [0.396, 12.285, 8.689], [5.798, 11.825, 5.504], [1.993, 5.792, 1.11], [9.299, 11.086, 3.467], [5.075, 11.297, 9.354], [5.25, 0.754, 7.757], [12.843, 11.739, 4.808], [7.764, 11.279, 11.751], [1.68, 6.775, 6.282], [10.734, 3.692, 12.568], [10.503, 3.742, 5.87], [2.468, 10.346, 6.178], [10.313, 6.372, 11.033], [9.579, 8.567, 13.465], [2.523, 3.818, 7.705], [5.819, 1.424, 4.466], [5.546, 0.471, 11.608], [12.093, 8.386, 2.748], [8.006, 0.071, 1.398], [13.264, 8.379, 9.018], [2.638, 13.094, 2.677], [10.036, 4.667, 2.199], [5.779, 8.759, 12.434], [13.578, 4.411, 3.663], [3.089, 2.89, 3.264], [8.989, 0.092, 6.682], [4.017, 7.68, 9.2], [2.349, 13.687, 12.405], [13.091, 12.555, 0.977]]}}, "structure_relaxed_by_dft": {"cubic_cell_side_angstrom": 13.808, "positions_angstrom": {"As": [[2.053, 8.846, 2.627], [7.051, 3.824, 13.258], [13.749, 8.262, 13.135], [11.927, 2.456, 10.008], [13.347, 10.459, 11.996], [10.108, 12.365, 11.775], [9.543, 7.223, 4.487], [8.087, 3.605, 5.774], [2.505, 10.217, 13.678], [1.698, 3.528, 11.353], [7.293, 3.006, 3.423], [8.351, 2.645, 9.609], [6.18, 5.237, 2.889], [10.849, 11.453, 8.34], [1.938, 10.328, 11.223], [13.414, 4.436, 10.462], [5.644, 10.801, 1.831], [2.274, 7.814, 11.088], [4.778, 8.253, 4.318], [6.363, 9.449, 5.928], [12.689, 0.625, 11.456], [4.22, 5.26, 11.769], [0.992, 2.087, 1.143], [10.593, 8.697, 6.233], [12.771, 1.956, 7.696], [10.296, 13.466, 9.612], [13.759, 9.547, 1.531], [5.423, 5.977, 5.109], [6.253, 3.884, 9.316], [6.245, 8.448, 2.28], [3.839, 7.398, 13.012], [10.45, 5.511, 8.902], [8.511, 10.565, 7.793], [7.803, 6.078, 5.893], [4.603, 3.391, 13.408], [13.291, 5.62, 6.33], [7.96, 8.589, 9.168], [6.659, 5.318, 11.311]], "Ge": [[9.564, 8.985, 11.077], [12.631, 1.081, 1.445], [7.642, 1.871, 11.848], [7.969, 6.108, 8.479], [3.622, 10.914, 3.555], [4.88, 11.102, 13.222], [0.836, 11.944, 6.378], [5.607, 9.071, 9.956], [9.159, 0.405, 13.07], [11.519, 7.261, 13.148], [7.916, 9.049, 4.022], [7.582, 13.113, 4.464], [11.269, 1.541, 13.276], [4.493, 1.172, 2.18], [11.446, 3.564, 3.713], [2.517, 2.165, 9.499], [0.172, 4.344, 1.302], [12.582, 9.265, 4.858], [7.798, 0.472, 8.442], [4.911, 1.819, 9.764], [11.705, 5.048, 0.453], [0.209, 4.06, 8.073], [8.138, 11.295, 1.232], [3.984, 4.455, 1.759], [1.712, 12.47, 0.506], [11.715, 9.945, 10.134], [0.819, 1.628, 12.556], [11.819, 7.104, 7.628], [7.247, 12.022, 9.355], [0.976, 0.692, 8.203], [1.153, 8.624, 4.916]], "Se": [[11.55, 1.194, 3.561], [1.91, 0.232, 6.029], [0.284, 12.266, 8.697], [5.785, 11.751, 5.662], [2.038, 5.876, 1.099], [9.184, 10.974, 3.53], [4.967, 11.257, 9.364], [5.445, 0.8, 7.718], [12.825, 11.66, 4.855], [7.982, 11.222, 11.578], [1.669, 6.606, 6.094], [10.725, 3.745, 12.541], [10.504, 3.861, 5.901], [2.313, 10.1, 6.42], [10.153, 6.53, 11.114], [9.694, 8.749, 13.539], [2.557, 3.775, 7.73], [5.753, 1.38, 4.413], [5.718, 0.493, 11.586], [12.002, 8.343, 2.727], [8.111, 13.768, 1.325], [13.184, 8.387, 9.052], [2.643, 13.131, 2.688], [10.051, 4.657, 2.139], [5.787, 8.784, 12.41], [13.593, 4.545, 3.65], [3.118, 2.95, 3.322], [8.98, 0.178, 6.397], [3.931, 7.547, 9.294], [2.463, 13.7, 12.428], [13.111, 12.59, 0.94]]}}, "run_times": ["melt and quench on a learned NEP in LAMMPS, and an anneal on PET-MAD-S 1.6, 6 runs (100 atoms): 1,113 to 1,692 s each on 4 vCPUs (AMD EPYC).", "r²SCAN+rVV10 relaxation in VASP, 6 runs (100 atoms): 284 to 802 s each on 16 vCPUs (AMD EPYC, Intel Xeon).", "r²SCAN response to a field in VASP, 4 runs (100 atoms): 1,277 to 2,892 s each on 16 vCPUs (AMD EPYC, Intel Xeon).", "r²SCAN+rVV10 force constants in VASP, 4 runs (100 atoms): 408 to 748 s each on 16 vCPUs (AMD EPYC, Intel Xeon).", "r²SCAN+rVV10 elastic constants in VASP, 6 runs (100 atoms): 665 to 1,054 s each on 16 vCPUs (AMD EPYC, Intel Xeon).", "HSE06 levels in VASP, 4 runs (100 atoms): 122 to 208 s each on 16 vCPUs (AMD EPYC, Intel Xeon).", "r²SCAN optical spectrum in VASP, 4 runs (100 atoms): 311 to 581 s each on 16 vCPUs (AMD EPYC, Intel Xeon)."]}